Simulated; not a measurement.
{"formula": "Hf4ZnInN2", "space_group": "P-6m2", "property": "relaxed structure and formation energy", "method": {"name": "r²SCAN", "program": "dft", "known_error": "On compounds other than oxides and halides in our tests, it missed measured formation enthalpies by 0.06 eV per atom and volumes by 1.6% on average. Its competing phases and elements may have used any of our builds. Put on one zero, their energies agreed within 0.13 meV per atom in nine of ten, but about one magnetic run in fifty ended in another state."}, "notes": ["A learned potential took the relaxation's first steps, and DFT finished it. No distortion of lower symmetry was looked for, except any that an order of spins or orbitals brings, so the crystal may be unstable against one.", "The values with spin–orbit coupling rest on a further run, with no atom moved. All the others leave it out.", "The hull is built from a list of measured and predicted phases of these elements, in the same method. Most of those were relaxed by a learned potential and then loosely by DFT, which in a few left the potential's cell as it was.", "In our tests the cohesive energies of 22 transition metals missed by 0.4 eV per atom on average, and a compound carries its elements' errors in proportion.", "The states at the Fermi level are averaged over about 0.1 eV.", "A label such as Hf1 counts that element's sites, in the structure's order.", "Our list of phases has no other structure of this formula, so none was compared."], "values": {"formation_energy_eV_per_atom": -1.094, "energy_above_hull_meV_per_atom": 41, "cohesive_energy_eV_per_atom": 5.96, "band_gap_eV": 0.0, "states_at_fermi_level_per_eV_per_atom": 0.31, "unenhanced_sommerfeld_coefficient_mJ_per_K2_per_mol_of_atoms": 0.74, "density_g_per_cm3": 11.88, "volume_Å3_per_atom": 16.11, "magnetic_order": "none", "formation_energy_with_spin_orbit_eV_per_atom": -1.095, "band_gap_with_spin_orbit_eV": 0.0, "states_at_fermi_level_with_spin_orbit_per_eV_per_atom": 0.32, "dimensions_of_bonding": 3, "is_polar": false, "nearest_neighbours_Å": {"Hf–N": 2.23, "Hf–Zn": 2.88, "Hf–In": 3.08}, "neighbours": {"Hf1": "3 N at 2.25 Å, 3 In at 3.08 Å and 9 Hf (3 at 3.11 and 6 at 3.23 Å)", "Hf2": "3 N at 2.23 Å, 3 Zn at 2.88 Å and 9 Hf (3 at 3.11 and 6 at 3.23 Å)", "Zn": "6 Hf at 2.88 Å and 6 Zn at 3.23 Å [anticuboctahedron]", "In": "6 Hf at 3.08 Å and 6 In at 3.23 Å [anticuboctahedron]", "N": "6 Hf (3 at 2.23 and 3 at 2.25 Å) [NHf₆ octahedron]"}, "lowest_mixture_of_other_formulas": [{"formula": "Hf2InN", "space_group": "P6_3/mmc", "share_of_atoms": 0.5, "formation_energy_eV_per_atom": -1.136, "structure_is_by_analogy": true}, {"formula": "Hf3Zn3N", "space_group": "Fd-3m", "share_of_atoms": 0.292, "formation_energy_eV_per_atom": -0.796, "structure_is_from": "the Materials Project"}, {"formula": "Hf3N2", "space_group": "R-3m", "share_of_atoms": 0.208, "formation_energy_eV_per_atom": -1.608, "structure_is_from": "the Materials Project"}], "energy_above_that_mixture_meV_per_atom": 41}, "structure": {"cell": {"a": 3.23, "c": 14.258}, "sites": [["Hf", "2g", 0, 0, 0.3284], ["Hf", "2h", "1/3", "2/3", 0.154], ["Zn", "1a", 0, 0, 0], ["In", "1d", "1/3", "2/3", 0.5], ["N", "2i", "2/3", "1/3", 0.2401]], "relaxed_in": "r²SCAN", "before_relaxation": {"source": "a calculated one from the Open Quantum Materials Database", "space_group": "P-6m2", "cell": {"a": 3.237, "c": 14.297}, "sites": [["Hf", "2g", 0, 0, 0.3281], ["Hf", "2h", "1/3", "2/3", 0.1547], ["Zn", "1a", 0, 0, 0], ["In", "1d", "1/3", "2/3", 0.5], ["N", "2i", "2/3", "1/3", 0.2407]]}}, "notes_on_the_results": {"notes": ["Through its 3 N, each Hf shares edges with 3 Hf, and corners with 9 Hf (Hf–N–Hf 92 to 179°). That count leaves out Zn and In.", "The formation energy is relative to hcp Hf, hcp Zn, tetragonal In and N₂ molecules.", "No lower state came from starting with parallel spins."]}, "run_times": {"relaxation_and_ground_state": ["The learned potential PET-MAD, first guess at the structure, which DFT may not use (8 atoms): 17 s on 4 vCPUs (AMD EPYC).", "r²SCAN single point, 5 runs (8 atoms): from 10 s (363 k-points, light settings) to 22 s (900 k-points) on 4 vCPUs (AMD EPYC), summing to 79 s.", "r²SCAN relaxation (8 atoms, 432 k-points, 5 steps): 20 s on 4 vCPUs (AMD EPYC).", "r²SCAN single point with band energies (8 atoms, 432 k-points, bands at 150 k-points): 26 s on 4 vCPUs (AMD EPYC).", "r²SCAN single point with density of states (8 atoms, 162 k-points, 1,296-point k-mesh for the density of states): 21 s on 4 vCPUs (AMD EPYC).", "r²SCAN+SOC single point with density of states (8 atoms, 162 k-points, 1,296-point k-mesh for the density of states): 23 s on 16 vCPUs (AMD EPYC).", "Together these used 17 vCPU-minutes."]}}